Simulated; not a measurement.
{"formula": "Cu2BeSnSe4", "space_group": "I-4", "property": "point defect", "of": {"defect": "Al on Be's site"}, "method": {"name": "HSE06 supercell at one k-point, with the atoms held where r²SCAN left them after a search in PBEsol, and corrected for its size", "program": "VASP 6.6.1, with our DFT code for the band gap and the permittivities, and pydefect 0.10.1 for the correction"}, "notes": ["Only the nearest neighbours are listed, so longer bonds may be left out.", "A shallow level's depth isn't the hybrid's own, since the model takes its mass and permittivity from the study in r²SCAN.", "The remaining notes are on the crystal's structure and ground state.", "r²SCAN puts Cu's and Ag's filled d levels too high, so such a compound's gap is typically 0.6 to 1.1 eV too narrow, and can close."], "caution": "Some of these results are doubtful; see the notes after them.", "values": {"host_band_gap_eV": 1.2, "stable_charges": [1, 0], "transition_levels": [{"charges": "+1/0", "above_valence_band_eV": 1.19, "below_conduction_band_eV": 0.01, "kind": "shallow donor"}]}, "structure": {"cell": {"a": 5.593, "c": 11.016}, "sites": [["Cu", "2a", 0, 0, 0], ["Cu", "2c", 0, 0.5, 0.25], ["Be", "2b", 0, 0, 0.5], ["Sn", "2d", 0, 0.5, 0.75], ["Se", "8g", 0.224, 0.2507, 0.3871]], "relaxed_in": "r²SCAN", "starting_structure": "a calculated one, made by putting other elements into a structure from the Materials Project or the Crystallography Open Database and relaxing it with the learned potential PET-OMat"}, "ground_state": {"method": "r²SCAN", "program": "our DFT code", "energy_above_hull_meV_per_atom": 18, "magnetic_order": "none"}, "notes_on_the_results": {"notes": ["Charges from +1 to −1 were calculated, in a supercell of 48 atoms whose images lie 10.4 Å apart. There, at one mean-value k-point, away from Γ, VASP relaxed ten defect structures with PBEsol, and then, with r²SCAN, the best at each charge that the defect held. A relaxation stops, often at its first step in the second functional, once it is predicted to gain under 4 meV more in the first or 8 meV in the second, and that gain is counted. One that runs out of steps may have up to 50 meV left. The size correction (after Kumagai and Oba) uses a static permittivity of 11.9 to 12.5 by axis, from our DFT code's perturbation theory with r²SCAN. That functional gives this crystal a direct gap of only 0.48 eV, so the permittivity is a rough one, from a coarse k-mesh that avoids the points of high symmetry.", "VASP then ran HSE06 on two of the defect's structures and on the perfect cell, with the atoms held. Those are the states that were stable in r²SCAN or might become so, and the hybrid hasn't tested any other charge. The valence-band top is the perfect cell's highest level, moved by r²SCAN's step from its k-point to the true top, and the gap of 1.2 eV is HSE06's by our DFT code. These values leave out spin–orbit coupling, which narrows the ground state's gap by 0.03 eV.", "As the Fermi level rises through the gap, the defect's charge goes from +1 to 0. (+1/0) is shallow: no deeper state of its electron was found, and a hydrogen-like model with a calculated band mass of 0.14 free-electron masses binds it by roughly 0.013 eV. No negative state was found to be stable in the gap.", "Counting from the valence-band top, the study from r²SCAN's energies, in the same gap, has (+1/0) shallow, about 0.013 eV from the conduction-band bottom by a hydrogen-like model.", "At a charge of +1, it has 4 Se at 2.39 Å, where Be had 4 Se at 2.25 Å.", "In HSE06 some of the charge is in a band at a charge of 0, so that state is left out.", "At a charge of −1 the extra electrons spread widely from each of the search's usual starting structures that settled in PBEsol, whose conduction band lies too low. So four distorted starting structures were relaxed again at a k-point where that band lies 0.24 eV higher. The lowest structure that kept those electrons localised gave no such state back at the usual k-point, with its atoms held. A DX centre isn't ruled out.", "These further numbers aren't settled. A state at a charge of 0 isn't counted, since some of the charge is in a band. If it is counted, then by HSE06's own states, at +1 and 0, (+1/0) lies 0.31 eV inside the conduction band. The energy of so spread an electron depends on the cell. At its one k-point, the perfect crystal's lowest empty level lies 0.58 eV above the conduction-band bottom, and the electron gains up to 0.13 eV by exchange with itself."], "on_the_method": {"known_error": "Twenty donors' levels were 0.13 eV from measured ones on average, but the eight deeper than 0.1 eV were 0.3 off and the worst 1.2."}}, "run_times": {"this_property": ["Our DFT code, r²SCAN single point (8 atoms, 4×4×4 k-mesh): 7 s on 4 vCPUs (AMD EPYC).", "Our DFT code, HSE06 single point with band energies (8 atoms, 5×5×5 k-mesh, bands at 1 k-point): 70 s on 16 vCPUs (AMD EPYC).", "Our DFT code, r²SCAN single point with band energies (8 atoms, 128 k-points, bands at 4 k-points): 10 s on 4 vCPUs (AMD EPYC).", "Our DFT code, r²SCAN DFPT permittivity and Born charges with their ground state (8 atoms, 4×4×4 k-mesh): 12 min on 4 vCPUs (AMD EPYC).", "Our DFT code, r²SCAN DFPT Γ-point phonons with their ground state (8 atoms, 4×4×4 k-mesh): 11 min on 16 vCPUs (AMD EPYC).", "pydefect, finite-size charge corrections, 11 runs: 2 to 3 s each on 4 vCPUs (AMD EPYC), summing to 24 s.", "Its runs, timed or not, include those on the perfect crystal, and the semilocal search for the defect's structures."]}}